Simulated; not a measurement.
{"formula": "Ca6Ga2O", "space_group": "P2_1/c", "property": "orbital make-up of the electronic states", "method": {"name": "r²SCAN, with Löwdin's projections of the states", "program": "our DFT code", "known_error": "In our tests on 61 crystals, our DFT code and VASP agreed within 0.05 eV on a centre and 1 point on a share nine times in ten, but another choice of orbitals often changes a share by 10 to 60% of itself, and typically moves a centre by 0.1 eV, or by 0.3 for an early metal's d and 0.7 for a metal's p."}, "notes": ["Our DFT code projects the states on free atoms' orbitals, made orthogonal by Löwdin's method, and our own script averages over energy, so counts and shares are approximate.", "A shell's centre is the mean energy of the middle 80% of its filled states, over all its element's atoms, and its marks are the means around their 10% and 90% points. Its count includes its share of the bonds, so a formally empty shell has one too.", "What a shell has below the lowest energy that is counted, as in the 2s bands of N, O and F, is left out, so its count can be short.", "Energies are from the Fermi level, and states are counted down to −12 eV, or −17 for Ga 4s. A shell may have gaps between its marks, so its centre is a mean and needn't be a level. Weight in a distant band can pull a mark far out, and the centre too.", "Densities of states are of both spins, and are converged to about 5%, except beside narrow peaks and in dips. Those at the Fermi level are averaged over about 0.1 eV, so beside a steep edge they take in its tail.", "The rest of the states lies in shells that aren't named, such as most elements' outer s, or in no orbital, as between the atoms. Most metals' empty p shells aren't projected on, so their neighbours' counts and shares take in part of that weight.", "The empty d shell of Ca is projected on for the shares, and not for the counts.", "The d shell of Ca is wide enough to take in part of the neighbours' states, so its weight at the Fermi level can be too high.", "The remaining notes are on the crystal's structure and ground state.", "r²SCAN can give a metal moments that are too large, or that the real one lacks, and can choose the wrong order."], "caution": "The crystal's structure or ground state is in some doubt; see the notes after the results.", "structure": {"cell": {"a": 6.897, "b": 7.067, "c": 11.92, "beta": 125.09}, "sites": [["Ca", "4e", 0.1593, 0.0142, 0.2397], ["Ca", "4e", 0.2368, 0.7207, 0.0415], ["Ca", "4e", 0.3228, 0.1986, 0.0422], ["Ga", "4e", 0.2643, 0.0495, 0.7499], ["O", "2a", 0, 0, 0]], "relaxed_in": "r²SCAN", "starting_structure": "a calculated one from the Alexandria database"}, "values": {"filled_shells": {"Ga 4s": {"electrons_per_atom": 1.6, "centre_eV": -5.63, "lower_mark_eV": -6.2, "upper_mark_eV": -3.4}, "Ga 4p": {"electrons_per_atom": 3.7, "centre_eV": -0.94, "lower_mark_eV": -2.0, "upper_mark_eV": -0.2}, "O 2p": {"electrons_per_atom": 5.4, "centre_eV": -4.9, "lower_mark_eV": -5.0, "upper_mark_eV": -4.6}}, "states_at_the_fermi_level_per_eV_per_atom": 0.45, "mean_states_per_eV_per_atom_in_ranges_from_the_fermi_level": {"−1.5 to 0 eV": 0.63, "−0.3 to 0 eV": 0.78, "0 to 0.3 eV": 0.37, "0 to 1.5 eV": 0.44}, "shares_at_the_fermi_level_percent": {"Ga 4p": 49, "Ca 3d": 44, "the rest": 7}, "states_at_the_fermi_level_per_eV_per_atom_of_its_element": {"Ca 3d": 0.3, "Ga 4s": 0.009, "Ga 4p": 0.98, "O 2p": 0.012}}, "ground_state": {"method": "r²SCAN", "program": "our DFT code", "energy_above_hull_meV_per_atom": 63, "magnetic_order": "ferromagnetic", "kind_of_order_is_decided_in_this_method": false}, "notes_on_the_results": {"notes": ["Within 1.5 eV of the Fermi level the density of states, per eV and atom and averaged over about 0.1 eV, is highest (0.98) at the upper end of that range. Within 1.5 eV of the Fermi level it is lowest (0.048) at +0.40 eV.", "The remaining notes are on the crystal's structure and ground state.", "The magnetic order is undecided, since a rougher run with opposed spins, which are slight within the atomic spheres, ended near or below parallel spins and wasn't followed up."]}, "run_times": {"this_property": ["Our DFT code, r²SCAN single point with density of states, 2 runs (18 atoms, 100 k-points, 700-point k-mesh for the density of states, spin-polarised): 3.1 min each on 16 vCPUs (AMD EPYC).", "Of these, the runs added for the analysis of the shells (methods run: r²SCAN) used 50 vCPU-minutes.", "Of these, the runs added for the analysis of the Fermi level (methods run: r²SCAN) used 49 vCPU-minutes.", "A calculation may also rest on runs that weren't added for it."]}}